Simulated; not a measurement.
{"formula": "CaBe2As2", "space_group": "P-3m1", "property": "spin–orbit splittings at the band edges", "method": {"name": "r²SCAN with spin–orbit coupling", "program": "dft", "known_error": "In our tests on 11 semiconductors with no atom heavier than tellurium, r²SCAN's split-off energies were typically 5% under the measured ones (in Carrier and Wei, arXiv:cond-mat/0403409), while its gaps are usually too narrow, and its spin splittings have had only one test against measurement (Sakano et al., arXiv:1205.3005)."}, "notes": ["The bands, and so the gap, were made self-consistent with spin–orbit coupling, with no atom moved.", "The crystal has an inversion, which with time reversal keeps every level twofold, so no band's spins are split."], "caution": "Some of these results are doubtful; see the notes after them.", "structure": {"cell": {"a": 3.873, "c": 6.788}, "sites": [["Ca", "1a", 0, 0, 0], ["Be", "2d", "1/3", "2/3", 0.3766], ["As", "2d", "1/3", "2/3", 0.7193]], "relaxed_in": "r²SCAN", "starting_structure": "a calculated one from the Materials Project"}, "values": {"r²SCAN_gap_without_the_coupling_eV": 0.97, "r²SCAN_gap_with_the_coupling_eV": 0.87, "valence_top_at": "Γ", "conduction_bottom_at": "M", "valence_spin_splitting_meV": 0, "valence_spin_splitting_coefficient_α_eV_Å": 0, "conduction_spin_splitting_meV": 0, "conduction_spin_splitting_coefficient_α_eV_Å": 0}, "ground_state": {"method": "r²SCAN", "program": "dft", "energy_above_hull_meV_per_atom": 0, "magnetic_order": "none"}, "notes_on_the_results": {"notes": ["Without the coupling, the valence edge at Γ has three levels within 378 meV. With it, the second pair of levels there lies 149 meV lower than the first, and the third 551 meV lower. The closest fit to one threefold level has a split-off energy of 317 meV. That doesn't count as a value, since levels so far apart may be unrelated, and fit by chance.", "Without the coupling, the conduction edge isn't a threefold level that lies clear of the other bands, so it gets no split-off energy.", "The remaining notes are on the crystal's structure and ground state.", "At its size, the gap in r²SCAN is typically 20 to 40% too narrow, by our tests, and can be under half the real one."]}, "run_times": {"this_property": ["r²SCAN+SOC single point with band energies (5 atoms, 196 k-points, with a search for the band edges over many further k-points): 6 s on 16 vCPUs (AMD EPYC)."]}}